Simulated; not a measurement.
{"formula": "La5In2", "space_group": "Ibam", "property": "orbital make-up of the electronic states", "method": {"name": "r²SCAN, with Löwdin's projections of the states", "program": "our DFT code", "known_error": "In our tests on 61 crystals, our DFT code and VASP agreed within 0.05 eV on a centre and 1 point on a share nine times in ten, but another choice of orbitals often changes a share by 10 to 60% of itself, and typically moves a centre by 0.1 eV, or by 0.3 for an early metal's d and 0.7 for a metal's p."}, "notes": ["Our DFT code projects the states on free atoms' orbitals, made orthogonal by Löwdin's method, and our own script averages over energy, so counts and shares are approximate.", "A shell's centre is the mean energy of the middle 80% of its filled states, over all its element's atoms, and its marks are the means around their 10% and 90% points. Its count includes its share of the bonds, so a formally empty shell has one too.", "Energies are from the Fermi level, and states are counted down to −12 eV, or −17 for La 5d, In 5s and In 5p. A shell may have gaps between its marks, so its centre is a mean and needn't be a level. Weight in a distant band can pull a mark far out, and the centre too.", "Densities of states are of both spins, and are converged to about 5%, except beside narrow peaks and in dips. Those at the Fermi level are averaged over about 0.1 eV, so beside a steep edge they take in its tail.", "The rest of the states lies in shells that aren't named, such as most elements' outer s, or in no orbital, as between the atoms. Most metals' empty p shells aren't projected on, so their neighbours' counts and shares take in part of that weight.", "The d shell of La is wide enough to take in part of the neighbours' states, so its weight in the filled states and at the Fermi level can be too high.", "The f shell of La is empty in the free atom, so its count is mixed in from other states, and its weight in the filled states and at the Fermi level depends much on the projection.", "These states are calculated without spin–orbit coupling, which would split In 5p."], "caution": "The crystal's structure or ground state is in some doubt; see the notes after the results.", "values": {"filled_shells": {"La 5d": {"electrons_per_atom": 2.2, "centre_eV": -1.08, "lower_mark_eV": -3.6, "upper_mark_eV": -0.2}, "La 4f": {"electrons_per_atom": 0.1, "centre_eV": -0.75, "lower_mark_eV": -2.3, "upper_mark_eV": -0.1}, "In 5s": {"electrons_per_atom": 1.2, "centre_eV": -5.31, "lower_mark_eV": -5.6, "upper_mark_eV": -4.8}, "In 5p": {"electrons_per_atom": 2.1, "centre_eV": -1.32, "lower_mark_eV": -2.1, "upper_mark_eV": -0.5}}, "states_at_the_fermi_level_per_eV_per_atom": 0.95, "mean_states_per_eV_per_atom_in_ranges_from_the_fermi_level": {"−1.5 to 0 eV": 1.16, "−0.3 to 0 eV": 1.12, "0 to 0.3 eV": 1.03, "0 to 1.5 eV": 1.49}, "shares_at_the_fermi_level_percent": {"La 5d": 76, "In 5p": 9, "La 4f": 7, "In 5s": 1, "the rest": 7}, "states_at_the_fermi_level_per_eV_per_atom_of_its_element": {"La 5d": 1.01, "La 4f": 0.095, "In 5s": 0.024, "In 5p": 0.29}}, "structure": {"cell": {"a": 8.675, "b": 15.528, "c": 7.009}, "sites": [["La", "4a", 0, 0, 0.25], ["La", "8g", 0, 0.2394, 0.25], ["La", "8j", 0.1612, 0.417, 0], ["In", "8j", 0.2321, 0.626, 0]], "relaxed_in": "r²SCAN", "starting_structure": "a calculated one from the Alexandria database"}, "ground_state": {"method": "r²SCAN", "program": "our DFT code", "energy_above_hull_meV_per_atom": 36, "magnetic_order": "antiferromagnetic", "kind_of_order_is_decided_in_this_method": false}, "notes_on_the_results": {"notes": ["Within 1.5 eV of the Fermi level the density of states, per eV and atom and averaged over about 0.1 eV, is highest (2.74) at the upper end of that range. Within 1.5 eV of the Fermi level it is lowest (0.77) at −0.70 eV.", "The remaining notes are on the crystal's structure and ground state.", "The magnetic order is undecided, since the lowest states are too close to rank with confidence. DFT often gives a metal weak moments that the real one lacks, so this one's may not be real."]}, "run_times": {"this_property": ["Our DFT code, r²SCAN single point with density of states (28 atoms, 6×6×6 k-mesh, 11×11×11 k-mesh for the density of states, spin-polarised): 71 min on 16 vCPUs (AMD EPYC)."]}}